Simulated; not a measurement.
{"formula": "Y2Pd4AuGe3", "space_group": "P-4m2", "property": "relaxed structure and formation energy", "method": {"name": "r²SCAN", "program": "dft", "known_error": "On alloys and other crystals with few anions or none in our tests, it missed measured formation enthalpies by 0.05 eV per atom and volumes by 1.5% on average. Its competing phases and elements may have used any of our builds. Put on one zero, their energies agreed within 0.13 meV per atom in nine of ten, but about one magnetic run in fifty ended in another state."}, "notes": ["A learned potential took the relaxation's first steps, and DFT finished it. No distortion of lower symmetry was looked for, except any that an order of spins or orbitals brings, so the crystal may be unstable against one.", "The values with spin–orbit coupling rest on a further run, with no atom moved. All the others leave it out.", "The hull is built from a list of measured and predicted phases of these elements, in the same method. Most of those were relaxed by a learned potential and then loosely by DFT, which in a few left the potential's cell as it was.", "In our tests the cohesive energies of 22 transition metals missed by 0.4 eV per atom on average, and a compound carries its elements' errors in proportion.", "The states at the Fermi level are averaged over about 0.1 eV.", "A label such as Pd1 counts that element's sites, in the structure's order.", "The formation energy is relative to hcp Y (ferromagnetic in r²SCAN, unlike the real metal; the moments lower that metal by about 40 meV per Y atom), fcc Pd (ferromagnetic in r²SCAN, unlike the real metal; the moments lower that metal by about 10 meV per Pd atom), fcc Au and diamond Ge.", "Our list of phases has no other structure of this formula, so none was compared."], "structure": {"cell": {"a": 4.077, "c": 11.171}, "sites": [["Y", "2g", 0, 0.5, 0.2492], ["Pd", "1a", 0, 0, 0], ["Pd", "1b", 0.5, 0.5, 0], ["Pd", "2g", 0, 0.5, 0.6572], ["Au", "1c", 0.5, 0.5, 0.5], ["Ge", "1d", 0, 0, 0.5], ["Ge", "2g", 0, 0.5, 0.8705]], "relaxed_in": "r²SCAN", "before_relaxation": {"source": "a calculated one from the Alexandria database", "space_group": "P-4m2", "cell": {"a": 4.08, "c": 11.408}, "sites": [["Y", "2g", 0, 0.5, 0.2465], ["Pd", "1a", 0, 0, 0], ["Pd", "1b", 0.5, 0.5, 0], ["Pd", "2g", 0, 0.5, 0.6588], ["Au", "1c", 0.5, 0.5, 0.5], ["Ge", "1d", 0, 0, 0.5], ["Ge", "2g", 0, 0.5, 0.8699]]}}, "values": {"formation_energy_eV_per_atom": -0.737, "energy_above_hull_meV_per_atom": 92, "cohesive_energy_eV_per_atom": 4.71, "band_gap_eV": 0.0, "states_at_fermi_level_per_eV_per_atom": 0.63, "unenhanced_sommerfeld_coefficient_mJ_per_K2_per_mol_of_atoms": 1.49, "density_g_per_cm3": 9.11, "volume_Å3_per_atom": 18.57, "magnetic_order": "none", "formation_energy_with_spin_orbit_eV_per_atom": -0.739, "band_gap_with_spin_orbit_eV": 0.0, "states_at_fermi_level_with_spin_orbit_per_eV_per_atom": 0.63, "dimensions_of_bonding": 3, "is_polar": false, "nearest_neighbours_Å": {"Pd–Ge": 2.38, "Pd–Au": 2.69, "Y–Pd": 3.07}, "neighbours": {"Y": "8 Pd (4 at 3.07 and 4 at 3.45 Å), 6 Ge (4 at 3.18 and 2 at 3.46 Å) and 2 Au at 3.46 Å", "Pd1 and Pd2": "4 Ge at 2.50 Å, 4 Pd at 2.88 Å and 4 Y at 3.45 Å", "Pd3": "3 Ge (1 at 2.38 and 2 at 2.69 Å), 2 Au at 2.69 Å and 4 Y at 3.07 Å", "Au": "4 Pd at 2.69 Å, 4 Ge at 2.88 Å and 4 Y at 3.46 Å [distorted cuboctahedron]", "Ge1": "4 Pd at 2.69 Å, 4 Au at 2.88 Å and 4 Y at 3.46 Å [distorted cuboctahedron]", "Ge2": "5 Pd (1 at 2.38 and 4 at 2.50 Å) and 4 Y at 3.18 Å"}, "lowest_mixture_of_other_formulas": [{"formula": "YPd5Ge3", "space_group": "Pnma", "share_of_atoms": 0.45, "formation_energy_eV_per_atom": -0.719, "structure_is_by_analogy": true}, {"formula": "Y3Pd4Ge4", "space_group": "Immm", "share_of_atoms": 0.275, "formation_energy_eV_per_atom": -0.957, "structure_is_by_analogy": true}, {"formula": "YAu2", "space_group": "I4/mmm", "share_of_atoms": 0.15, "formation_energy_eV_per_atom": -0.919, "structure_is_from": "the Materials Project"}, {"formula": "YPd2Ge2", "space_group": "I4/mmm", "share_of_atoms": 0.125, "formation_energy_eV_per_atom": -0.837, "structure_is_by_analogy": true}], "energy_above_that_mixture_meV_per_atom": 92}, "notes_on_the_results": {"notes": ["No lower state came from starting with parallel or opposed spins."]}, "run_times": {"relaxation_and_ground_state": ["The learned potential PET-MAD, first guess at the structure, which DFT may not use (10 atoms): 12 s on 4 vCPUs (AMD EPYC).", "r²SCAN single point, 9 runs (10 atoms): from 12 s (196 k-points, light settings) to 39 s (196 k-points, spin-polarised, light settings) on 4 vCPUs (Intel Xeon), summing to 4.2 min.", "r²SCAN single point, 3 runs (20 atoms, spin-polarised, light settings): from 48 s (98 k-points) to 74 s (128 k-points) on 16 vCPUs (Intel Xeon), summing to 2.9 min.", "r²SCAN relaxation (10 atoms, 196 k-points, 4 steps): 34 s on 4 vCPUs (Intel Xeon).", "r²SCAN single point with band energies (10 atoms, 256 k-points, bands at 115 k-points): 19 s on 16 vCPUs (Intel Xeon).", "r²SCAN single point with density of states (10 atoms, 147 k-points, 1,176-point k-mesh for the density of states): 34 s on 4 vCPUs (Intel Xeon).", "r²SCAN+SOC single point with density of states (10 atoms, 147 k-points, 1,176-point k-mesh for the density of states): 72 s on 16 vCPUs (Intel Xeon).", "Together these used 92 vCPU-minutes."]}}